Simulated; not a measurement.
{"formula": "C10H10Cl2N2Pd", "space_group": "C2/c", "property": "orbital make-up of the electronic states", "method": {"name": "r²SCAN+rVV10, with Löwdin's projections of the states", "program": "our DFT code", "known_error": "In our tests on 61 crystals, our DFT code and VASP agreed within 0.05 eV on a centre and 1 point on a share nine times in ten, but another choice of orbitals often changes a share by 10 to 60% of itself, and typically moves a centre by 0.1 eV, or by 0.3 for an early metal's d and 0.7 for a metal's p."}, "notes": ["Our DFT code projects the states on free atoms' orbitals, made orthogonal by Löwdin's method, and our own script averages over energy, so counts and shares are approximate.", "A shell's centre is the mean energy of the middle 80% of its filled states, over all its element's atoms, and its marks are the means around their 10% and 90% points. Its count includes its share of the bonds, so a formally empty shell has one too.", "Energies are from the valence-band top, and states are counted down to −12 eV. A shell may have gaps between its marks, so its centre is a mean and needn't be a level. Weight in a distant band can pull a mark far out, and the centre too.", "The shares of the highest filled and the lowest empty state are means over any states that are degenerate with them. Those within 0.3 eV can differ, since a flatter band nearby can outweigh that state.", "The rest of the states lies in shells that aren't named, such as most elements' outer s, or in no orbital, as between the atoms. Most metals' empty p shells aren't projected on, so their neighbours' counts and shares take in part of that weight.", "The remaining notes are on the crystal's structure and ground state.", "In a crystal of molecules, the gap in r²SCAN+rVV10 was typically 35 to 45% narrower than by G₀W₀ in our tests."], "caution": "Some of these results are doubtful; see the notes after them.", "values": {"filled_shells": {"N 2p": {"electrons_per_atom": 3.5, "centre_eV": -5.41, "lower_mark_eV": -10.4, "upper_mark_eV": -2.1}, "H 1s": {"electrons_per_atom": 0.7, "centre_eV": -6.13, "lower_mark_eV": -10.3, "upper_mark_eV": -3.4}, "Pd 4d": {"electrons_per_atom": 8.7, "centre_eV": -1.52, "lower_mark_eV": -4.5, "upper_mark_eV": -0.1}, "C 2p": {"electrons_per_atom": 2.9, "centre_eV": -5.14, "lower_mark_eV": -10.1, "upper_mark_eV": -1.5}, "Cl 3p": {"electrons_per_atom": 5.6, "centre_eV": -1.69, "lower_mark_eV": -3.6, "upper_mark_eV": -0.2}}, "shares_within_0.3_eV_of_the_valence_band_top_percent": {"Pd 4d": 58, "Cl 3p": 29, "C 2p": 7, "N 2p": 1, "the rest": 5}, "shares_within_0.3_eV_of_the_conduction_band_bottom_percent": {"Pd 4d": 43, "Cl 3p": 25, "N 2p": 14, "C 2p": 4, "H 1s": 2, "the rest": 12}, "shares_of_the_highest_filled_state_percent": {"Pd 4d": 48, "Cl 3p": 41, "C 2p": 8, "the rest": 2}, "shares_of_the_lowest_empty_state_percent": {"Pd 4d": 41, "Cl 3p": 23, "N 2p": 14, "C 2p": 7, "H 1s": 2, "the rest": 12}}, "structure": {"cell": {"a": 8.749, "b": 15.326, "c": 8.228, "beta": 93.43}, "sites": [["N", "4e", 0, 0.0056, 0.25], ["N", "4e", 0, 0.7415, 0.25], ["H", "4e", 0, 0.2569, 0.25], ["H", "4e", 0, 0.4905, 0.25], ["H", "8f", 0.1101, 0.4251, 0.5223], ["H", "8f", 0.109, 0.264, 0.5342], ["H", "8f", 0.1769, 0.173, 0.0788], ["H", "8f", 0.1682, 0.0115, 0.0842], ["Pd", "4e", 0, 0.8732, 0.25], ["C", "4e", 0, 0.1863, 0.25], ["C", "4e", 0, 0.5611, 0.25], ["C", "8f", 0.0602, 0.3026, 0.6282], ["C", "8f", 0.0608, 0.3928, 0.6238], ["C", "8f", 0.0942, 0.05, 0.1567], ["C", "8f", 0.0977, 0.1402, 0.1546], ["Cl", "8f", 0.235, 0.371, 0.23]], "relaxed_in": "r²SCAN+rVV10", "starting_structure": "a measured one from the Crystallography Open Database"}, "ground_state": {"method": "r²SCAN+rVV10", "program": "our DFT code", "energy_above_hull_meV_per_atom": 236, "magnetic_order": "none"}, "notes_on_the_results": {"notes": ["What a shell has below the lowest energy that is counted, as in the 2s bands of N, O and F, is left out, so its count can be short. That limit may run through a band here, so the marks and centres of N 2p, H 1s and C 2p may depend on it.", "The remaining notes are on the crystal's structure and ground state.", "Its volume ends 6% smaller than in the measured structure from which it began. The calculation leaves out thermal and zero-point expansion."]}, "run_times": {"this_property": ["Our DFT code, r²SCAN+rVV10 single point with density of states (50 atoms, 48 k-points, 448-point k-mesh for the density of states): 2.6 min on 16 vCPUs (Intel Xeon)."]}}